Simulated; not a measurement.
{"formula": "Sr6Bi2AsN", "space_group": "P2_1/c", "property": "effective masses", "method": {"name": "r²SCAN+rVV10 without spin–orbit coupling or phonons, as the bare bands' conductivity masses, averaged over each edge's carriers at 300 K", "program": "The DFT code and BoltzTraP2 26.3.1", "known_error": "Without spin–orbit coupling, masses in compounds of Tl, Pb, Bi, Po or At can be far off, and in our tests on two lead chalcogenides were about four times the measured ones or more."}, "notes": ["A carrier's mass is the harmonic mean over directions.", "The distance to the next band is the least at one k-point, among the states within 0.1 eV of the edge.", "Spin–orbit coupling on its heavy atoms can change the masses markedly.", "The remaining notes are on the crystal's structure and ground state.", "Without spin–orbit coupling, the gap in r²SCAN+rVV10 of a compound of Pb, Bi or Po can be far wider than the real one, as it is in PbTe and Bi₂Te₃.", "With spin–orbit coupling a gap in r²SCAN+rVV10 is usually too narrow, so it needn't be nearer the real one than the gap without."], "structure": {"cell": {"a": 7.712, "b": 7.811, "c": 13.413, "beta": 124.97}, "sites": [["Sr", "4e", 0.2005, 0.0156, 0.2664], ["Sr", "4e", 0.2577, 0.691, 0.0351], ["Sr", "4e", 0.3454, 0.2218, 0.0344], ["Bi", "4e", 0.2584, 0.0401, 0.7503], ["As", "2a", 0, 0, 0], ["N", "2d", 0.5, 0, 0.5]], "relaxed_in": "r²SCAN+rVV10", "starting_structure": "a calculated one from the Alexandria database"}, "values": {"electron_mass_mₑ": 0.13, "electron_masses_by_direction_mₑ": {"along b": 0.12, "at 8° from the normal to the ab plane": 0.13, "at 8° from a": 0.15}, "electron_density_of_states_mass_mₑ": 0.12, "effective_density_of_conduction_states_at_300_K_per_cm3": 1.1e+18, "conduction_bottom_at": "Γ", "distance_to_the_next_conduction_band_eV": 0.25, "hole_mass_mₑ": 0.73, "hole_masses_by_direction_mₑ": {"at 7° from c": 0.65, "along b": 0.66, "at 7° from the normal to the bc plane": 0.95}, "hole_density_of_states_mass_mₑ": 0.87, "effective_density_of_valence_states_at_300_K_per_cm3": 2e+19, "valence_top_at": "Γ", "distance_to_the_next_valence_band_eV": 0.0}, "ground_state": {"method": "r²SCAN+rVV10", "program": "dft", "energy_above_hull_meV_per_atom": 50, "magnetic_order": "none"}, "run_times": {"this_property": ["r²SCAN+rVV10 single point with band energies, 6 runs (20 atoms, 36 k-points): from 19 s (bands at 30 k-points) to 48 s (bands at 320 k-points) on 16 vCPUs (AMD EPYC), summing to 3.9 min.", "BoltzTraP2, band interpolation and Boltzmann transport (20 atoms, 7 bands, 427 irreducible k-points): 15 s on 4 vCPUs (Intel Xeon).", "Together these used 63 vCPU-minutes."]}}